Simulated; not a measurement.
{"formula": "C6H16Br4Cu2N2", "space_group": "P2_1/c", "property": "band gap", "method": {"name": "HSE06, without phonons or spin–orbit coupling, but for the values that name the coupling", "program": "dft", "known_error": "In our tests on 80 compounds of Cu or Ag, HSE06 missed the measured gap by 0.35 eV on average, and was usually too narrow."}, "notes": ["The remaining notes are on the crystal's structure and ground state.", "r²SCAN binds monovalent Cu in halides too weakly against divalent Cu and the metal, by 0.3 to 0.5 eV for each Cu atom in our tests against measurement. So it makes the real CuCl, CuBr and CuI unstable, and halides with less Cu too stable."], "values": {"band_gap_eV": 4.0, "gap_type": "direct", "valence_top_at": "Γ", "conduction_bottom_at": "Γ", "least_direct_gap_eV": 4.0, "band_gap_with_spin_orbit_eV": 3.98}, "structure": {"cell": {"a": 8, "b": 7.673, "c": 11.877, "beta": 117.08}, "sites": [["N", "4e", 0.1717, 0.0918, 0.0377], ["H", "4e", 0.0127, 0.5996, 0.6546], ["H", "4e", 0.0571, 0.7481, 0.4871], ["H", "4e", 0.1089, 0.2109, 0.173], ["H", "4e", 0.1666, 0.6109, 0.2813], ["H", "4e", 0.2422, 0.2003, 0.0295], ["H", "4e", 0.2706, 0.0091, 0.1041], ["H", "4e", 0.3124, 0.0601, 0.8716], ["H", "4e", 0.3254, 0.6484, 0.4413], ["Cu", "4e", 0.4986, 0.5164, 0.1148], ["C", "4e", 0.0324, 0.1505, 0.0803], ["C", "4e", 0.0812, 0.0025, 0.9116], ["C", "4e", 0.231, 0.5523, 0.375], ["Br", "4e", 0.2198, 0.0418, 0.4166], ["Br", "4e", 0.4543, 0.7186, 0.7242]], "relaxed_in": "r²SCAN+rVV10", "starting_structure": "a measured one from the Crystallography Open Database"}, "ground_state": {"method": "r²SCAN+rVV10", "program": "dft", "energy_above_hull_meV_per_atom": 77, "band_gap_eV": 2.59, "magnetic_order": "none"}, "notes_on_the_results": {"notes": ["The gap with spin–orbit coupling is HSE06's, less the 0.02 eV that the coupling takes from the gap in r²SCAN on this structure."]}, "run_times": {"this_property": ["HSE06 single point with band energies (60 atoms, 18 k-points, bands at 7 k-points): 57 s on 32 vCPUs (AMD EPYC).", "r²SCAN single point, 2 runs (60 atoms): 8 s (18 k-points) and 16 s (60 k-points) on 16 vCPUs (AMD EPYC).", "r²SCAN single point with band energies, 2 runs (60 atoms, 18 k-points): 20 s (bands at 44 k-points) and 21 s (bands at 20 k-points) on 16 vCPUs (AMD EPYC).", "r²SCAN+SOC single point with band energies (60 atoms, 18 k-points, with a search for the band edges over many further k-points): 32 s on 16 vCPUs (AMD EPYC).", "Together these used 56 vCPU-minutes.", "Of these, the runs added for a study of the band edges with spin–orbit coupling (methods run: r²SCAN, r²SCAN+SOC) used 26 vCPU-minutes.", "A calculation may also rest on runs that weren't added for it."]}}